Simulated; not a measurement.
{"formula": "CrMn4Ru", "space_group": "C2", "property": "relaxed structure and formation energy", "method": {"name": "r²SCAN", "program": "dft", "known_error": "On magnetic metals in our tests, it missed measured formation enthalpies by 0.08 eV per atom and volumes by 2% on average. Its competing phases and elements may have used any of our builds. Put on one zero, their energies agreed within 0.13 meV per atom in nine of ten, but about one magnetic run in fifty ended in another state."}, "notes": ["A learned potential took the relaxation's first steps, and DFT finished it. No distortion of lower symmetry was looked for, except any that an order of spins or orbitals brings, so the crystal may be unstable against one.", "The hull is built from a list of measured and predicted phases of these elements, in the same method. Most of those were relaxed by a learned potential and then loosely by DFT, which in a few left the potential's cell as it was.", "In our tests the cohesive energies of 22 transition metals missed by 0.4 eV per atom on average, and a compound carries its elements' errors in proportion.", "The states at the Fermi level are averaged over about 0.1 eV.", "A label such as Mn1 counts that element's sites, in the structure's order.", "Our list of phases has no other structure of this formula, so none was compared.", "r²SCAN puts the magnetic metals Cr, Fe and Co too low in energy beside many of their compounds, so one that has been made can seem unstable, most of all where that element is among its competing phases. In our tests, the formation energies of CoSb, Co₂P, Zr₂Co, HfCo₂, FeGe, FeSi and Cr₃Si lay about 0.1 to 0.2 eV per atom above measured ones, but those of Pt's alloys with Cr or Fe (CrPt₃, FePt, FePt₃ and Fe₃Pt) lay about as far below.", "r²SCAN can give a metal moments that are too large, or that the real one lacks, and can choose the wrong order.", "r²SCAN's large moments on Mn made several metals' volumes over 5% too large in our tests."], "structure": {"cell": {"a": 6.904, "b": 6.836, "c": 4.831, "beta": 132.78}, "sites": [["Cr", "2a", 0, 0, 0], ["Mn", "4c", 0.0648, 0.6268, 0.8046], ["Mn", "4c", 0.2478, 0.8912, 0.6947], ["Ru", "2b", 0, 0.2616, 0.5]], "relaxed_in": "r²SCAN", "before_relaxation": {"source": "a calculated one from the Alexandria database", "space_group": "F-43m", "cell": {"a": 6.525}, "sites": [["Cr", "4a", 0, 0, 0], ["Mn", "16e", 0.625, 0.625, 0.625], ["Ru", "4c", 0.25, 0.25, 0.25]]}}, "values": {"formation_energy_eV_per_atom": 0.144, "energy_above_hull_meV_per_atom": 247, "cohesive_energy_eV_per_atom": 3.64, "band_gap_eV": 0.0, "states_at_fermi_level_per_eV_per_atom": 0.64, "unenhanced_sommerfeld_coefficient_mJ_per_K2_per_mol_of_atoms": 1.51, "density_g_per_cm3": 7.4, "volume_Å3_per_atom": 13.95, "magnetic_order": "antiferromagnetic", "kind_of_order_is_decided_in_this_method": true, "net_moment_μB_per_formula_unit": 0.0, "dimensions_of_bonding": 3, "is_polar": true, "nearest_neighbours_Å": {"Mn–Mn": 2.42, "Cr–Mn": 2.61, "Mn–Ru": 2.63}, "neighbours": {"Cr": "10 Mn at 2.61 to 3.01 Å and 4 Ru at 3.01 Å", "Mn1": "6 Mn at 2.42 to 2.58 Å, 2 Cr at 2.61 and 2.86 Å and 2 Ru at 2.73 and 2.78 Å", "Mn2": "6 Mn at 2.42 to 2.62 Å, 3 Ru (1 at 2.63, 1 at 2.84 and 1 at 3.12 Å) and 3 Cr (1 at 2.64, 1 at 2.98 and 1 at 3.01 Å) [distorted icosahedron]", "Ru": "10 Mn at 2.63 to 3.12 Å and 4 Cr at 3.01 Å"}, "lowest_mixture_of_other_formulas": [{"formula": "CrMn2Ru", "space_group": "Fm-3m", "share_of_atoms": 0.667, "formation_energy_eV_per_atom": -0.155, "structure_is_by_analogy": true}, {"formula": "Mn", "share_of_atoms": 0.333}], "energy_above_that_mixture_meV_per_atom": 247}, "notes_on_the_results": {"notes": ["The crystal's relaxation began in space group F-43m with 6 atoms in the primitive cell, and didn't keep that symmetry.", "The formation energy is relative to antiferromagnetic bcc Cr, antiferromagnetic δ-Mn (lower in r²SCAN than its usual form) and hcp Ru."]}, "run_times": {"relaxation_and_ground_state": ["The learned potential PET-OMat, first guess at the structure, which DFT may not use (6 atoms): 9 s on 4 vCPUs (AMD EPYC).", "r²SCAN single point, 6 runs (6 atoms, spin-polarised): from 30 s (432 k-points, light settings) to 81 s (5×5×5 k-mesh) on 4 vCPUs (Intel Xeon), summing to 4.1 min.", "r²SCAN relaxation (6 atoms, 8×8×8 k-mesh, spin-polarised, 10 steps): 43 s on 4 vCPUs (Intel Xeon).", "r²SCAN relaxation, 9 runs (spin-polarised): from 6 s (6 atoms, 8×8×8 k-mesh, 2 steps) to 39 s (6 atoms, 8×8×8 k-mesh, 8 steps) on 16 vCPUs, summing to 3.2 min.", "r²SCAN single point, 29 runs: from 8 s (6 atoms, 432 k-points, light settings) to 59 s (6 atoms, 10×10×10 k-mesh, spin-polarised) on 4 vCPUs (Intel Xeon), summing to 14 min.", "r²SCAN single point, 2 runs (12 atoms, spin-polarised): 10 s (216 k-points, light settings) and 34 s (500 k-points) on 16 vCPUs (AMD EPYC).", "r²SCAN single point with band energies (12 atoms, 500 k-points, bands at 366 k-points, spin-polarised): 60 s on 16 vCPUs (AMD EPYC).", "Together these used 2.6 vCPU-hours."]}}